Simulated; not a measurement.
{"formula": "C6H6CoN8O4", "space_group": "C2/c", "property": "effective masses", "method": {"name": "r²SCAN+rVV10 without spin–orbit coupling or phonons, as the bare bands' conductivity masses, averaged over each edge's carriers at 300 K", "program": "The DFT code and BoltzTraP2 26.3.1", "known_error": "We have no test on magnets or on bands as narrow as its electrons' and holes', whose masses depend strongly on the functional, and whose real carriers often hop as small polarons."}, "notes": ["A carrier's mass is the harmonic mean over directions.", "The distance to the next band is the least at one k-point, among the states within 0.1 eV of the edge.", "A density-of-states mass is that of one band with both spins which would hold as many carriers.", "The moments are held in their order, which a real crystal may have lost at 300 K. Another order, even of nearly the same energy, can halve or double a heavy mass.", "Values are capped at 50 mₑ. A heavier mass is only rough, and the interpolation's noise can make it far too light.", "Coordinates of k are in the reciprocal axes of the conventional cell.", "The remaining notes are on the crystal's structure and ground state.", "Without a U, the gap in r²SCAN+rVV10 of a compound with moments on an open d shell can be several times too narrow.", "r²SCAN+rVV10 can choose the wrong magnetic order, or give one to a crystal that really has none."], "caution": "Some of these results are doubtful; see the notes after them.", "structure": {"cell": {"a": 14.333, "b": 8.017, "c": 9.486, "beta": 118.39}, "sites": [["Co", "4e", 0, 0.0452, 0.25], ["C", "8f", 0.0258, 0.2269, 0.5447], ["C", "8f", 0.0918, 0.3538, 0.6751], ["C", "8f", 0.2158, 0.1232, 0.2551], ["O", "8f", 0.0303, 0.1301, 0.9233], ["O", "8f", 0.0287, 0.2348, 0.415], ["N", "8f", 0.169, 0.4813, 0.0408], ["N", "8f", 0.1644, 0.0444, 0.3195], ["N", "8f", 0.1815, 0.4152, 0.6597], ["N", "8f", 0.2383, 0.0424, 0.9461], ["H", "8f", 0.0407, 0.4596, 0.6647], ["H", "8f", 0.1209, 0.2988, 0.7934], ["H", "8f", 0.1815, 0.1977, 0.1478]], "relaxed_in": "r²SCAN+rVV10", "starting_structure": "a measured one from the Crystallography Open Database"}, "values": {"electron_mass_mₑ": 20, "electron_masses_by_direction_mₑ": {"at 6° from c": 7.8, "at 6° from the normal to the bc plane": "over 50", "along b": "over 50"}, "electron_density_of_states_mass_mₑ": 11, "effective_density_of_conduction_states_at_300_K_per_cm3": 8.7e+20, "conduction_bottom_at": "near k = (0, 0.69, 0)", "distance_to_the_next_conduction_band_of_its_spin_eV": 0.0, "distance_to_the_conduction_bottom_of_the_other_spin_eV": 1.07, "hole_mass_mₑ": 20, "hole_masses_by_direction_mₑ": {"along c": 7.0, "along b": "over 50", "normal to the bc plane": "over 50"}, "hole_density_of_states_mass_mₑ": 15, "effective_density_of_valence_states_at_300_K_per_cm3": 1.4e+21, "valence_top_at": "zone-boundary point k = (0, 0, 0.5)", "distance_to_the_next_valence_band_of_its_spin_eV": 0.0, "distance_to_the_valence_top_of_the_other_spin_eV": 0.65}, "ground_state": {"method": "r²SCAN+rVV10", "program": "dft", "energy_above_hull_meV_per_atom": 276, "magnetic_order": "ferromagnetic", "kind_of_order_is_decided_in_this_method": false}, "notes_on_the_results": {"notes": ["Electrons, whose edge lies at a point near k = (0, 0.69, 0): 7.79 mₑ at 6° from c, 65 at 6° from the normal to the bc plane and 100 along b, with a harmonic mean of 19.5. Their density-of-states mass, that of one band with both spins which would hold as many carriers as all their valleys do, is 10.6 mₑ. At the edge's own wavevector, the next band of its spin lies 0.13 eV higher. Among the states within 0.1 eV of the edge, that vertical distance falls to zero. The other spin's edge lies about 1.07 eV higher.", "Holes, whose edge lies at the zone-boundary point k = (0, 0, 0.5): 7.01 mₑ along c, 300 along b and 330 normal to the bc plane, with a harmonic mean of 20.1. Their density-of-states mass, that of one band with both spins which would hold as many carriers as all their valleys do, is 14.7 mₑ. Two bands of one spin meet at the edge. The other spin's edge lies about 0.65 eV lower.", "The gap of these bands, 1.64 eV, is well under HSE06's, 4.55, but HSE06 can overstate the gaps of such compounds, so either may be the nearer.", "The remaining notes are on the crystal's structure and ground state.", "The magnetic order is undecided, since the lowest states are too close to rank with confidence."]}, "run_times": {"this_property": ["r²SCAN+rVV10 single point with band energies, 6 runs (50 atoms, 96 k-points, spin-polarised): from 47 s (bands at 2 k-points) to 2.4 min (bands at 238 k-points) on 16 vCPUs (AMD EPYC), summing to 9.1 min.", "BoltzTraP2, band interpolation and Boltzmann transport (50 atoms, 6 bands, 304 irreducible k-points): 4 s on 4 vCPUs (AMD EPYC).", "Together these used 2.4 vCPU-hours."]}}